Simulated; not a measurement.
{"formula": "Sc3Ni2Al7", "space_group": "R-3m", "property": "optical response and colour of a metal", "method": {"name": "r²SCAN", "program": "dft", "known_error": "In our tests on 21 metals, its reflectance near 633 nm missed the measured one by 4 percentage points in the median, but by 19 to 28 in copper, TiN and AuAl₂, and in an earlier test by 38 in VN."}, "notes": ["The spectrum is that of independent particles, without local fields or spin–orbit coupling. The free electrons' damping isn't calculated, but taken as 0.1 eV. The transitions between bands are smeared by 0.1 eV, and their lifetimes, which would smooth peaks and dips, are left out.", "A reflectance is a flat surface's at normal incidence, and the colour is that of its mirror reflection in daylight. They and ε are means over polarisations. The film is free-standing and has that mean ε, and the sunlight is AM1.5G. The sphere is far smaller than the wavelength, and a value for a range is a mean over photon energy.", "The lowest plasmon is taken as the first energy at which ε₁ rises through zero with an ε₂ under 2, or under 5 if that zero is sharp. The strongest peak of energy loss can lie far higher. Over 8 eV ε₁ often grazes zero, so the plasmon can be many eV wide, and another zero could have counted. Its energy hasn't been tested against measurement."], "structure": {"cell": {"a": 5.263, "c": 24.598}, "sites": [["Sc", "3a", 0, 0, 0], ["Sc", "6c", 0, 0, 0.1447], ["Ni", "6c", 0, 0, 0.3346], ["Al", "3b", 0, 0, 0.5], ["Al", "18h", 0.1644, 0.8356, 0.2565]], "relaxed_in": "r²SCAN", "starting_structure": "a calculated one from the Alexandria database"}, "values": {"unscreened_plasma_energy_of_free_electrons_eV": 4.11, "least_unscreened_plasma_energy_over_polarisations_eV": 2.96, "polarisation_of_plasmon_and_onset": "across c", "lowest_plasmon_eV": 15.66, "interband_onset_eV": null, "reflectance_percent": {"450 nm": 54, "550 nm": 53, "633 nm": 55, "650 nm": 54}, "permittivity_at_633_nm": {"ε1": 2.9, "ε2": 24}, "interband_ε2": {"0.5 eV": 53, "0.75 eV": 28, "1 eV": 20, "1.25 eV": 19, "1.5 eV": 21, "2 eV": 23, "3 eV": 16, "5 eV": 9.6}, "colour_CIELAB": {"L*": 78, "a*": 2, "b*": 0, "C*": 2}, "sunlight_absorbed_by_an_opaque_piece_percent": 43, "daylight_through_a_10_nm_film_percent": 21, "width_of_hyperbolic_range_eV": 0.0, "absorption_of_a_small_sphere_in_water_um2_per_um3": {"400 to 700 nm": 13, "700 to 1350 nm": 6.2}, "mean_interband_ε2_from_800_to_2500_nm": 25}, "ground_state": {"method": "r²SCAN", "program": "dft", "energy_above_hull_meV_per_atom": 50, "magnetic_order": "none"}, "notes_on_the_results": {"notes": ["The free electrons' plasma energy is 4.11 eV (4.6 across c and 3.0 along c). The plasmon is given for light polarised across c, where the crystal conducts best. That polarisation's ε₁ first rises through zero at 1.21 eV, but with an ε₂ of 16 that is too damped to count as a plasmon. The lowest zero that is sharp, or has little loss, is the plasmon at 15.66 eV.", "Up to 8 eV, the mean ε₂ of the transitions between bands has a local peak of 24 at 1.9 eV. For light polarised across c, the ε₂ of the transitions between bands is already over 1 at 0.3 eV, the lowest energy that is looked at, so no onset is given. A clear window, in which it stays under 1 just above the plasmon, is looked for only where the plasmon lies under 5 eV.", "At 633 nm, by axis, ε is 4.7 + 24i across c and −0.57 + 24i along c. Depending on the polarisation, it reflects 54% across c and 57% along c, a contrast of 4 points by the unrounded values.", "The absorption of a small sphere of it in water has no strong, clear peak between 0.5 and 5 eV, but rises to 56 μm² per μm³ by 5 eV. The sphere's plasmon needs ε₁ near −3.5 and a small ε₂.", "From 0.95 eV to 1.21 eV, ε₁ is negative for one polarisation and positive for another, and that is the widest of several such stretches. But to count as hyperbolic it has to be larger in size than ε₂ in both, and no such range is 0.05 eV wide. Within that stretch it comes nearest at 1.04 eV, where ε is −7.1 + 15i across c and 2.3 + 35i along c."]}, "run_times": {"this_property": ["r²SCAN single point with independent-particle optics (12 atoms, 320 k-points, 131 bands, k·p interpolation between the k-points): 75 s on 4 vCPUs (AMD EPYC)."]}}